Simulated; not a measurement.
{"formula": "Nb3Cl7", "space_group": "Cmce", "property": "spin–orbit splittings at the band edges", "method": {"name": "r²SCAN with spin–orbit coupling", "program": "dft", "known_error": "In our tests on 11 semiconductors with no atom heavier than tellurium, r²SCAN's split-off energies were typically 5% under the measured ones (in Carrier and Wei, arXiv:cond-mat/0403409), while its gaps are usually too narrow, and its spin splittings have had only one test against measurement (Sakano et al., arXiv:1205.3005)."}, "notes": ["The bands, and so the gap, were made self-consistent with spin–orbit coupling, with no atom moved.", "The crystal has an inversion, which with time reversal keeps every level twofold, so no band's spins are split.", "Coordinates of k are in the reciprocal axes of the conventional cell."], "structure": {"cell": {"a": 13.593, "b": 12.581, "c": 11.112}, "sites": [["Nb", "8f", 0, 0.1346, 0.0962], ["Nb", "16g", 0.1087, 0.0619, 0.8881], ["Cl", "8d", 0.2519, 0, 0], ["Cl", "8e", 0.25, 0.3578, 0.25], ["Cl", "8f", 0, 0.1479, 0.7338], ["Cl", "16g", 0.1239, 0.0919, 0.2469], ["Cl", "16g", 0.1246, 0.2362, 0.9877]], "relaxed_in": "r²SCAN", "starting_structure": "a measured one from the Crystallography Open Database"}, "values": {"r²SCAN_gap_without_the_coupling_eV": 1.06, "r²SCAN_gap_with_the_coupling_eV": 1.05, "valence_top_at": "Γ", "conduction_bottom_at": "near k = (0.17, 0.33, 0)", "valence_spin_splitting_meV": 0, "valence_spin_splitting_coefficient_α_eV_Å": 0, "conduction_spin_splitting_meV": 0, "conduction_spin_splitting_coefficient_α_eV_Å": 0}, "ground_state": {"method": "r²SCAN", "program": "dft", "energy_above_hull_meV_per_atom": 0, "magnetic_order": "none"}, "notes_on_the_results": {"notes": ["Without the coupling, neither edge is a threefold level that lies clear of the other bands, so no split-off energy is given.", "The remaining notes are on the crystal's structure and ground state.", "At its size, the gap in r²SCAN is typically 20 to 40% too narrow, by our tests, and can be under half the real one."]}, "run_times": {"this_property": ["r²SCAN+SOC single point with band energies (40 atoms, 16 k-points, with a search for the band edges over many further k-points): 94 s on 16 vCPUs (AMD EPYC)."]}}